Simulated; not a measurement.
{"formula": "La3In5", "space_group": "Cmcm", "property": "plasma frequency and Fermi velocity", "method": {"name": "r²SCAN", "program": "The DFT code and BoltzTraP2 26.3.1", "known_error": "In our tests on 28 metals, its plasma frequencies missed the measured ones by 13% in the median and were mostly too high, most of all in the magnets Fe and FeSn, at 1.7 and 2.6 times the measured."}, "notes": ["BoltzTraP2 interpolated the bands from 4046 irreducible k-points. The sums over the Fermi surface are at 300 K, without spin–orbit coupling. The plasma frequency is Drude's, unscreened. All electrons are taken to have one mean free path λ, which isn't calculated. Correlations that make electrons heavier are left out."], "structure": {"cell": {"a": 10.422, "b": 8.487, "c": 10.71}, "sites": [["La", "4c", 0, 0.1369, 0.25], ["La", "8e", 0.2968, 0, 0], ["In", "4c", 0, 0.5195, 0.25], ["In", "8f", 0, 0.1919, 0.5538], ["In", "8g", 0.2069, 0.7896, 0.25]], "relaxed_in": "r²SCAN", "starting_structure": "a calculated one from the Open Quantum Materials Database"}, "values": {"plasma_frequency_eV": 2.23, "rms_fermi_velocity_1e5_m_per_s": 2.99, "resistivity_times_mean_free_path_1e-16_ohm_m2": 32.1, "lowest_plasma_frequency_eV": 1.96, "highest_plasma_frequency_eV": 2.44, "resistivity_times_mean_free_path_along_best_axis_1e-16_ohm_m2": 26.3, "resistivity_times_mean_free_path_along_worst_axis_1e-16_ohm_m2": 43.7}, "ground_state": {"method": "r²SCAN", "program": "dft", "energy_above_hull_meV_per_atom": 0, "magnetic_order": "none"}, "notes_on_the_results": {"notes": ["The plasma frequency is 2.44 eV along c, 2.27 along a and 1.96 along b, with a root mean square of 2.23. On their own k-mesh, these sums have 0.63 states per eV and atom at the Fermi level.", "The resistivity times λ is 26.3 × 10⁻¹⁶ Ω m² along c, 30.6 along a and 43.7 along b, with a harmonic mean of 32.1."]}, "run_times": {"this_property": ["r²SCAN single point with band energies, 13 runs (16 atoms, 96 k-points): from 21 s (bands at 42 k-points) to 2.6 min (bands at 1,349 k-points) on 16 vCPUs (AMD EPYC), summing to 17 min.", "BoltzTraP2, band interpolation and Boltzmann transport, 5 runs (16 atoms, 9 bands): from 2 s (216 irreducible k-points) to 12 s (1,440 irreducible k-points) on 4 vCPUs (Intel Xeon), summing to 23 s.", "BoltzTraP2, band interpolation and Boltzmann transport (16 atoms, 9 bands, 4,046 irreducible k-points): 49 s on 32 vCPUs (AMD EPYC).", "Together these used 4.9 vCPU-hours."]}}